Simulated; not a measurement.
{"formula": "MoGa5", "space_group": "R-3c", "property": "electric field gradients and quadrupole couplings", "method": {"name": "r²SCAN", "program": "dft", "known_error": "In our tests on 74 crystals, 83 quadrupole couplings of various elements lay typically 10% from the measured ones, and within 25% four times in five, though small ones can be far off."}, "notes": ["The gradients are for atoms at rest. Vzz is the tensor's principal value of largest size. A coupling is the size of eQVzz/h, for the isotope's tabulated quadrupole moment Q (Stone, IAEA, INDC(NDS)-0833, 2021). A site's number counts its element's sites in the structure's order."], "caution": "Some of these results are doubtful; see the notes after them.", "structure": {"cell": {"a": 5.083, "c": 25.39}, "sites": [["Mo", "6b", 0, 0, 0], ["Ga", "12c", 0, 0, 0.1735], ["Ga", "18e", 0.3679, 0, 0.25]], "relaxed_in": "r²SCAN", "starting_structure": "a calculated one from the Alexandria database"}, "values": {"sites": {"Mo": {"Vzz_1e21_V_per_m2": -4.42, "asymmetry": 0.0, "isotope": "95Mo", "quadrupole_coupling_size_MHz": 2.35, "highest_NQR_line_MHz": 0.705}, "Ga1": {"Vzz_1e21_V_per_m2": 1.87, "asymmetry": 0.0, "Vzz_axis": "along c", "isotope": "69Ga", "quadrupole_coupling_size_MHz": 7.74, "highest_NQR_line_MHz": 3.87}, "Ga2": {"Vzz_1e21_V_per_m2": -12.2, "asymmetry": 0.2, "Vzz_axis": "at 15° to its shortest bond (to Mo)", "isotope": "69Ga", "quadrupole_coupling_size_MHz": 50.3, "highest_NQR_line_MHz": 25.3}}}, "ground_state": {"method": "r²SCAN", "program": "dft", "energy_above_hull_meV_per_atom": 106, "magnetic_order": "none"}, "notes_on_the_results": {"notes": ["By Löwdin's projections, Ga1's p orbital along the axis of Vzz holds 0.64 electrons, and the two across it 0.68 each on average; Ga2's p orbital along the axis of Vzz holds 0.80 electrons, and the two across it 0.58 each on average. These counts move charge from anions to cations, so they compare only between sites with like neighbours, and to about 0.03 electron. In our tests such counts followed large changes of a gradient, but not always those of about 10%.", "At Mo, a coarser mesh of k-points may change the gradient by up to a quarter, or by 0.04 × 10²¹ V/m² where it is small.", "The remaining notes are on the crystal's structure and ground state.", "Learned potentials relaxed some other structures of this formula and put them higher, and DFT didn't calculate them, so one may still be lower."]}, "run_times": {"this_property": ["r²SCAN single point with electric field gradients (12 atoms, 1,323 k-points): 11 s on 16 vCPUs (AMD EPYC).", "r²SCAN single point with electric field gradients (12 atoms, 500 k-points): 17 s on 4 vCPUs (AMD EPYC).", "r²SCAN single point (12 atoms, 500 k-points): 25 s on 4 vCPUs (AMD EPYC).", "Together these used 5.7 vCPU-minutes."]}}